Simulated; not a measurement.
{"step": "AlCl3* → AlCl2* + Cl*", "face": "Rh(100)", "about": "Part of a network of reactions for the thermal atomic layer deposition of Rh on itself. The slab was cut from the crystal at rev-vdW-DF2's lattice (a = 3.811 Å), and is 7.6 Å thick, with its lowest 60% of atoms held. In rev-vdW-DF2 its surface energy is 14% above that of the lowest face that was tried, (111). In rev-vdW-DF2's tests of this slab with Cl, CO and an adatom, a finer k-mesh than the energies' moved an energy of adsorption by up to 0.01 eV (0.6%), a wider cell (where the site was the same) by 0.007 eV (0.4%), and more held layers by 0.02 eV (1.1%), where the percentages are of those energies' mean size.", "method": "Plane-wave PAW DFT in our DFT code. rev-vdW-DF2 made the structures and vibrations, from starts that learned potentials proposed, and r²SCAN+rVV10, optB88-vdW and RPBE are single points on those structures. optB88-vdW is close kin to rev-vdW-DF2, so their agreement shows little, and RPBE has no dispersion, so it binds large fragments too weakly. A star marks what is adsorbed. Each fragment is alone in its cell on a clean face, where a film that grows is crowded and rough. Energies are electronic, with no zero-point energy unless they say so. The slab is Rh80, with its lowest 48 atoms held, in a cell of 1.16 nm² by 25 Å, with a dipole correction. Its k-mesh is 2×2 shifted for structures and 3×3 for energies, which are extrapolated from a Gaussian smearing of 0.2 eV. Each energy had a search for lower electronic states. rev-vdW-DF2's also tested for a magnet, and the other methods have spin only where it found one. Wavenumbers are with the slab held still, so by the reduced mass the stretch of a bond to one of its atoms is too low, by up to about half where that atom is much the lighter. Reactants and products are each at their lowest found, and apart, from runs that aren't among those timed here. For a metal complex that any cycle doses, a whole silane, H2, O2, O3 and N2O, that is only among the forms in which it lands from the gas. Free molecules and solids were relaxed in rev-vdW-DF2 too, in cells and meshes of their own, and each method has one cutoff for them and the slab. Atoms count as bonded within 1.22 times the sum of their covalent radii plus 0.1 Å, and hollows of different stacking aren't told apart.", "search": "The learned potential PET-MAD began 18 scans and 40 guesses with the bonds half made, and refined the lowest, which it also tried at 24 other places. Another learned potential climbed from 32 copies of the lowest tops. DFT tried 4 of the lowest paths, and a lower one may exist. Moves between sites and conformers are taken to be faster than the step. One calculator jumped between all these structures, which is the likely cause of any warning on its trajectory's energy.", "known_errors": ["Against 15 barriers of small molecules on Ru, Rh, Ir and NiAl, derived from measurements (three are those of functionals that match molecular beams, one of them RPBE), the mean absolute error was 0.41 eV (46% of the mean size) in rev-vdW-DF2, 0.50 (55%) in r²SCAN+rVV10, 0.35 (39%) in optB88-vdW and 0.16 (18%) in RPBE. On average rev-vdW-DF2 put the 7 from the gas 0.56 eV (77%) too low, the 5 splittings on the surface 0.29 eV (31%) too low and the 3 recombinations 0.28 eV (22%) too high. In rev-vdW-DF2, 29 differences between them of over 0.2 eV (0.87 on average) were 58% off, and 86% had the right sign. So rev-vdW-DF2 missed our pass mark (0.2 eV and 25%, with differences under 50% off and 85% right in sign). RPBE met it. Trends between faces are barely tested. No measured case had a halogen, a precursor or a large ligand, or was on Mo or a silicide.", "In all 26 whole reactions that were checked against tabulated enthalpies (of metal halides, carbonyls and RuO₄), all four methods put the way from the gaseous precursor to the film too far uphill, by a mean 1.6 to 1.9 eV a molecule (47% to 57% of the mean size). Their spread doesn't show this error, and how it's shared among the steps is unknown.", "A random 162 steps were searched again on PET-MAD alone, about three times as hard and from another seed. In rev-vdW-DF2 its top was over 0.1 eV lower (about 14% of a typical barrier) in 24, and that much higher in 11. Only 10 of the lower ones were converged saddles that lead to the products, and those were at most 0.5 eV lower.", "As a test of the program alone, VASP made r²SCAN+rVV10 single points on the same structures for 1099 steps of smaller fragments without spin. Its barriers differed from our DFT code's by a mean 0.004 eV (0.6% of their mean size), and by at most 0.03."], "outcome": "The top is a saddle that was converged on DFT's forces, with a negative curvature along its mode. DFT relaxations from its two sides gave the structures before and after it. Those could stop at 0.05 eV/Å, so either may be a shelf and no true minimum.", "top_above_the_reactants_eV": {"rev-vdW-DF2": 0.09, "r²SCAN+rVV10": 0.11, "optB88-vdW": 0.1, "RPBE": 0.06, "range": "0.05 eV, of values near zero (0.02 eV without RPBE)"}, "top_above_the_free_molecule_eV": {"rev-vdW-DF2": -2.32, "r²SCAN+rVV10": -2.72, "optB88-vdW": -2.3, "RPBE": -1.14, "range": "1.58 eV, 75% of their mean size (0.42 eV without RPBE)", "signs": "agree"}, "reaction_energy_eV": {"rev-vdW-DF2": -0.44, "r²SCAN+rVV10": -0.52, "optB88-vdW": -0.36, "RPBE": -0.35, "range": "0.17 eV, 41% of their mean size (0.16 eV without RPBE)", "signs": "agree"}, "rates": {"about": "By transition-state theory, at kT/h over the highest in free energy of the top and the two sides, with no tunnelling, diffusion or count of equivalent paths. Where two fragments meet, a constant is per site, and is to be multiplied by both coverages. The adsorbate's atoms vibrate harmonically on a rigid slab, with imaginary modes and those under 50 cm⁻¹ raised to that, which understates the entropy of what is loosely bound.", "°C": [200, 300, 400], "forward": {"rev-vdW-DF2_zero_point_change_to_the_top_eV": -0.02, "rev-vdW-DF2_prefactor_over_the_top_at_300_°C_per_s": "5.3e+12", "log10_rate_constant_per_s": {"rev-vdW-DF2": [11.9, 12.1, 12.2], "r²SCAN+rVV10": [11.7, 11.9, 12.1], "optB88-vdW": [11.8, 11.9, 12.1], "RPBE": [12.3, 12.4, 12.4], "range": [0.6, 0.5, 0.3], "range_without_RPBE": [0.2, 0.2, 0.1]}}, "backward": {"rev-vdW-DF2_zero_point_change_to_the_top_eV": 0.0, "rev-vdW-DF2_prefactor_over_the_top_at_300_°C_per_s": "2.7e+12", "log10_rate_constant_per_s": {"rev-vdW-DF2": [6.8, 7.8, 8.5], "r²SCAN+rVV10": [5.8, 7.0, 7.8], "optB88-vdW": [7.5, 8.4, 9.0], "RPBE": [8.1, 8.9, 9.4], "range": [2.3, 1.9, 1.6], "range_without_RPBE": [1.7, 1.4, 1.2]}}, "from_the_gas": {"about": "Of an ideal gas that is trapped at every collision, and then either leaves or takes this step, on 15 sites a nm².", "collisions_per_site_and_s_at_10_Pa": [7000.0, 6400.0, 5900.0], "log10_chance_per_collision": {"rev-vdW-DF2": [0.0, 0.0, 0.0], "r²SCAN+rVV10": [0.0, 0.0, 0.0], "optB88-vdW": [0.0, 0.0, 0.0], "RPBE": [0.0, 0.0, 0.0], "range": [0.0, 0.0, 0.0], "range_without_RPBE": [0.0, 0.0, 0.0]}}}, "in_rev-vdW-DF2": {"apart": {"AlCl3*": "Al to 3 Rh; Cl to 1 Rh; Cl to 2 Rh", "AlCl2*": "Al to 4 Rh; Cl to 1 Rh", "Cl*": "Cl to 4 Rh"}, "along_the_path": {"before": {"eV_against_the_top_on_the_structures_mesh": -0.03, "parting_Al1–Cl4_Å": 2.31, "bonded": "Al to 4 Rh; Cl to 1 Rh (×2)"}, "top": {"eV_against_the_top_on_the_structures_mesh": 0.0, "parting_Al1–Cl4_Å": 2.48, "bonded": "Al to 4 Rh; Cl to 1 Rh (×2)"}, "after": {"eV_against_the_top_on_the_structures_mesh": -0.57, "parting_Al1–Cl4_Å": 3.92, "bonded": "Al to 4 Rh; Cl to 1 Rh; Cl to 4 Rh"}}, "at_the_top": {"bonds_to_the_slab_Å": {"Al1–Rh(s)": [2.57, 2.63, 2.75, 2.82], "Cl3–Rh(s)": [2.42], "Cl4–Rh(s)": [2.39]}, "own_bonds_Å": {"Al1–Cl2": 2.13, "Al1–Cl3": 2.28, "Al1–Cl4": 2.48}, "bader_charge_e": 0.16, "bader_charges_e": {"Al1": 2.12, "Cl2": -0.77, "Cl3": -0.63, "Cl4": -0.56}, "work_function_eV": {"clean": 5.37, "with_it": 5.81}, "d_band_centre_of_the_bonded_atoms_when_clean_eV": -1.7, "largest_move_of_a_slab_atom_Å": 0.11, "wavenumbers_cm-1": "59i 32 47 58 85 101 125 191 201 255 344 492", "structure_Å": "Al1 0.00 0.00 1.92; Cl2 -0.14 -1.40 3.52; Cl3 1.57 1.54 2.52; Cl4 -2.00 1.43 2.27; Rh(s) -1.13 -1.25 -0.01; Rh(s) -1.12 1.46 0.05; Rh(s) 1.54 -1.24 0.01; Rh(s) 1.60 1.46 0.10"}}, "doubts": ["Some of these results are doubtful; see the notes after them."], "notes_on_the_results": {"doubts": ["On PET-MAD the molecule broke as it landed in 29 of 112 tries, so it probably also has a faster way to split than this one."]}, "run_times": ["a search for a fragment's poses with the learned potential PET-MAD (84 atoms): 764 s on 16 vCPUs (Intel Xeon).", "a search for a step's saddles with the learned potential PET-MAD (84 atoms): 931 s on 16 vCPUs (AMD EPYC).", "rev-vdW-DF2 search for a saddle and its ends in our DFT code, with the learned potential PET-MAD choosing the steps, 2 runs (84 atoms): 1,122 to 3,886 s each on 16 vCPUs (Intel Xeon).", "rev-vdW-DF2 relaxation of a slab in our DFT code (80 atoms): 67 s on 16 vCPUs (Intel Xeon).", "rev-vdW-DF2 single point on a slab in our DFT code, with a search for lower electronic states, 3 runs (80 to 84 atoms): 36 to 735 s each on 16 vCPUs (AMD EPYC, Intel Xeon).", "r²SCAN+rVV10 single point on a slab in our DFT code, with a search for lower electronic states, 2 runs (80 to 84 atoms): 157 to 187 s each on 16 vCPUs (AMD EPYC).", "optB88-vdW single point on a slab in our DFT code, with a search for lower electronic states, 2 runs (80 to 84 atoms): 52 to 129 s each on 16 vCPUs (AMD EPYC, Intel Xeon).", "RPBE single point on a slab in our DFT code, with a search for lower electronic states, 2 runs (80 to 84 atoms): 67 to 153 s each on 16 vCPUs (Intel Xeon).", "searches for saddles and their ends with a learned potential, and not DFT (84 atoms): 9 s on one shared H100.", "rev-vdW-DF2 force constants of an adsorbate by finite differences in our DFT code (84 atoms): 1,164 s on 16 vCPUs (Intel Xeon)."]}